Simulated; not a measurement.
{"formula": "La4Sb3Se", "space_group": "P2/c", "property": "Mössbauer parameters", "of": {"nucleus": "121Sb"}, "method": {"name": "r²SCAN+rVV10", "program": "dft", "known_error": "In our tests its isomer shifts missed 16 measured ones by 0.5 mm/s on average, and its quadrupole couplings missed 83 measured ones of various elements, three of them Sb's, by 10% in the median."}, "notes": ["The parameters are for atoms at rest. Velocities are for the γ ray of 37.13 keV. The coupling is eQVzz, for the ground level's tabulated quadrupole moment Q of −543 mb (Stone, IAEA, INDC(NDS)-0833, 2021). A site's number counts its element's sites in the structure's order.", "The isomer shift is against InSb, from the density at the nucleus by a straight line that is fitted to the measured shifts of 16 sites. In our tests that line put InSb itself at +0.47 mm/s, and not at zero. How well it ranks similar crystals hasn't been tested.", "Spin–orbit coupling is left out, which can move the gradients at and beside Sb. In our tests it moved some heavy elements' by next to nothing, and Bi's in Bi₂Se₃ by over half.", "Where the asymmetry is near 1, the signs and Vzz's axis say little."], "caution": "Some of these results are doubtful; see the notes after them.", "values": {"sites": {"Sb1": {"isomer_shift_mm_per_s": 1.13, "quadrupole_coupling_mm_per_s": 0.3, "Vzz_1e21_V_per_m2": 0.69, "asymmetry": 1.0}, "Sb2": {"isomer_shift_mm_per_s": 1.11, "quadrupole_coupling_mm_per_s": -0.57, "Vzz_1e21_V_per_m2": 1.31, "asymmetry": 0.47, "Vzz_axis": "at 53° to its shortest bond (to La)"}, "Sb3": {"isomer_shift_mm_per_s": 1.08, "quadrupole_coupling_mm_per_s": 0.53, "Vzz_1e21_V_per_m2": -1.2, "asymmetry": 0.43, "Vzz_axis": "at 52° to its shortest bond (to La)"}}, "mean_isomer_shift_mm_per_s": 1.11}, "structure": {"cell": {"a": 7.86, "b": 9.09, "c": 7.871, "beta": 109.43}, "sites": [["La", "4g", 0.2517, 0.1276, 0.003], ["La", "4g", 0.2547, 0.3777, 0.4992], ["Sb", "2e", 0, 0.1264, 0.25], ["Sb", "2e", 0, 0.6238, 0.25], ["Sb", "2f", 0.5, 0.8733, 0.25], ["Se", "2f", 0.5, 0.377, 0.25]], "relaxed_in": "r²SCAN+rVV10", "starting_structure": "a calculated one from the Alexandria database"}, "ground_state": {"method": "r²SCAN+rVV10", "program": "dft", "energy_above_hull_meV_per_atom": 2, "magnetic_order": "none"}, "notes_on_the_results": {"notes": ["At Sb1 the asymmetry is so near 1 that the quadrupole coupling and Vzz have no sign.", "By Löwdin's projections, Sb1's valence shell holds 1.53 s and 3.89 p electrons, of which the p orbital along the axis of Vzz holds 1.29 electrons, and the two across it 1.30 each on average; Sb2's valence shell holds 1.53 s and 3.89 p electrons, of which the p orbital along the axis of Vzz holds 1.30 electrons, and the two across it 1.30 each on average; Sb3's valence shell holds 1.53 s and 3.89 p electrons, of which the p orbital along the axis of Vzz holds 1.30 electrons, and the two across it 1.30 each on average. These counts move charge from anions to cations, so they compare only between sites with like neighbours, and to about 0.03 electron. In our tests an imbalance of under 0.2 electron followed the gradient poorly. In a few test crystals an s electron was worth about −19 mm/s of shift, and a p electron +1."]}, "run_times": {"this_property": ["r²SCAN+rVV10 single point with electric field gradients, 2 runs (16 atoms): 40 s (192 k-points) and 45 s (384 k-points) on 16 vCPUs (AMD EPYC).", "r²SCAN+rVV10 single point (16 atoms, 192 k-points): 55 s on 16 vCPUs (AMD EPYC).", "Together these used 37 vCPU-minutes."]}}